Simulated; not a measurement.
{"formula": "MnCu5", "space_group": "Cmmm", "property": "electric field gradients and quadrupole couplings", "method": {"name": "r²SCAN", "program": "dft", "known_error": "In our tests on 74 crystals, none a known magnet or with a U, 83 quadrupole couplings lay typically 10% from the measured ones, but small ones can be far off, and in four salts with nearly degenerate d orbitals Fe's Mössbauer splittings were mostly 1.6 to 3 times too large."}, "notes": ["The gradients are for atoms at rest. Vzz is the tensor's principal value of largest size. A coupling is the size of eQVzz/h, for the isotope's tabulated quadrupole moment Q (Stone, IAEA, INDC(NDS)-0833, 2021). A site's number counts its element's sites in the structure's order.", "The gradients are those of the magnetic state, whose order, uneven filling of the orbitals or slight distortion can give a site a gradient or an asymmetry that the structure's symmetry forbids. Where it makes a site's atoms differ, the largest is given. An NQR line leaves out the hyperfine field of that order, which would split it.", "The remaining notes are on the crystal's structure and ground state.", "A non-collinear magnetic order, of which none was calculated, may be lower.", "r²SCAN can give a metal moments that are too large, or that the real one lacks, and can choose the wrong order."], "caution": "Some of these results are doubtful; see the notes after them.", "structure": {"cell": {"a": 3.653, "b": 10.893, "c": 3.624}, "sites": [["Mn", "2a", 0, 0, 0], ["Cu", "2c", 0.5, 0, 0.5], ["Cu", "4i", 0, 0.3315, 0], ["Cu", "4j", 0, 0.1695, 0.5]], "relaxed_in": "r²SCAN", "starting_structure": "a calculated one from the Alexandria database"}, "values": {"sites": {"Mn": {"Vzz_1e21_V_per_m2": -0.49, "asymmetry": 0.52, "isotope": "55Mn", "quadrupole_coupling_size_MHz": 3.88, "highest_NQR_line_MHz": 1.11}, "Cu1": {"Vzz_1e21_V_per_m2": 0.84, "asymmetry": 0.57, "Vzz_axis": "along a", "isotope": "63Cu", "quadrupole_coupling_size_MHz": 4.45, "highest_NQR_line_MHz": 2.34}, "Cu2": {"Vzz_1e21_V_per_m2": 0.46, "asymmetry": 0.81, "Vzz_axis": "along a", "isotope": "63Cu", "quadrupole_coupling_size_MHz": 2.46, "highest_NQR_line_MHz": 1.36}, "Cu3": {"Vzz_1e21_V_per_m2": -0.11, "asymmetry": 0.01, "Vzz_axis": "along a", "isotope": "63Cu", "quadrupole_coupling_size_MHz": 0.567, "highest_NQR_line_MHz": 0.284}}}, "ground_state": {"method": "r²SCAN", "program": "dft", "energy_above_hull_meV_per_atom": 25, "magnetic_order": "ferromagnetic"}, "notes_on_the_results": {"notes": ["At Cu3, a coarser mesh of k-points changes the gradient by 10%.", "By Löwdin's projections, Cu1's d orbitals hold 9.76 electrons, and dxy + dx²−y² − (dxz + dyz)/2 − dz² is +0.01, with z along the axis of Vzz; Cu2's d orbitals hold 9.78 electrons, and dxy + dx²−y² − (dxz + dyz)/2 − dz² is 0.00, with z along the axis of Vzz; Cu3's d orbitals hold 9.78 electrons, and dxy + dx²−y² − (dxz + dyz)/2 − dz² is −0.01, with z along the axis of Vzz. These counts move charge from anions to cations, so they compare only between sites with like neighbours, and to about 0.03 electron. A positive imbalance makes Vzz more positive, but uneven p orbitals, which aren't counted, often outweigh it.", "At Mn, a coarser mesh of k-points may change the gradient by up to a quarter, or by 0.04 × 10²¹ V/m² where it is small.", "Where the asymmetry is near 1, Vzz's sign and axis say little."]}, "run_times": {"this_property": ["r²SCAN single point with electric field gradients, 2 runs (6 atoms, spin-polarised): 39 s (2,700 k-points) and 2.0 min (5,616 k-points) on 16 vCPUs.", "r²SCAN single point (6 atoms, 1,536 k-points, spin-polarised): 62 s on 16 vCPUs (Intel Xeon).", "Together these used 59 vCPU-minutes."]}}